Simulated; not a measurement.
{"formula": "GaP", "space_group": "F-43m", "property": "point defect", "of": {"defect": "S on P's site"}, "method": {"name": "HSE06 supercell at one k-point, with the atoms relaxed from where r²SCAN left them after a search in PBEsol, and corrected for its size, with r²SCAN's changes of energy in a larger supercell of 128 atoms", "program": "VASP 6.6.1, with our DFT code for the band gap and the permittivities, and pydefect 0.10.1 for the correction", "known_error": "Twenty donors' levels were 0.13 eV from measured ones on average, but the eight deeper than 0.1 eV were 0.3 off and the worst 1.2; those tests had no larger supercell and no relaxation in the hybrid."}, "notes": ["Charges from +1 to −1 were calculated, in a supercell of 54 atoms whose images lie 11.6 Å apart. There, at one mean-value k-point, away from Γ, VASP relaxed eight defect structures with PBEsol, and then, with r²SCAN, the best at each charge that the defect held. A relaxation stops, often at its first step in the second functional, once it is predicted to gain under 4 meV more in the first or 8 meV in the second, and that gain is counted. One that runs out of steps may have up to 50 meV left. The size correction (after Kumagai and Oba) uses a static permittivity of 11.4.", "Only the nearest neighbours are listed, so longer bonds may be left out.", "The remaining notes are on the crystal's structure and ground state.", "The gap in r²SCAN is typically 20 to 30% too narrow, by our tests."], "caution": "Some of these results are doubtful; see the notes after them.", "structure": {"cell": {"a": 5.452}, "sites": [["Ga", "4a", 0, 0, 0], ["P", "4c", 0.25, 0.25, 0.25]], "relaxed_in": "r²SCAN", "starting_structure": "a measured one from the Crystallography Open Database"}, "values": {"host_band_gap_eV": 2.27, "stable_charges": [1, 0], "transition_levels": [{"charges": "+1/0", "above_valence_band_eV": null, "below_conduction_band_eV": null}]}, "ground_state": {"method": "r²SCAN", "program": "our DFT code", "energy_above_hull_meV_per_atom": 0, "magnetic_order": "none"}, "notes_on_the_results": {"notes": ["VASP then relaxed the perfect cell and three of the defect's structures in HSE06, on the same lattice. The perfect cell's atoms hardly moved. The valence-band top is the perfect cell's highest level, moved by r²SCAN's step from its k-point to the true top, and the gap of 2.3 eV is HSE06's by our DFT code.", "A carrier is widely spread in the hybrid. In so small a cell its exchange with itself and the size correction then make its level too deep, so that isn't settled.", "With r²SCAN, VASP also relaxed the states that are stable or nearly so in a larger supercell, of 128 atoms whose images lie 15.4 Å apart, and corrected them likewise. That changed their energies by 0.00 eV at +1 and −0.04 eV at 0. HSE06 wasn't run in that cell, and its energies at those charges are given the same changes.", "As the Fermi level rises through the gap, the defect's charge goes from +1 to 0. (+1/0) isn't settled, and came out 2.24 eV above the valence-band top and 0.02 eV below the conduction-band bottom. No negative state was found to be stable in the gap.", "Counting from the valence-band top, the study from r²SCAN's energies, in the same gap, has (+1/0) at 2.26 eV.", "At a charge of +1, it has 4 Ga at 2.43 to 2.46 Å, where P had 4 Ga at 2.36 Å. At a charge of 0, with one unpaired electron and 60% of the atoms' spin on three Ga and one S, it has 4 Ga at 2.43 Å, where P had 4 Ga at 2.36 Å.", "At a charge of −1 it can rearrange, but the best such structure that was found misses being stable by 0.58 eV where it comes nearest: it has 4 Ga at 2.34 to 2.52 Å, where P had 4 Ga at 2.36 Å, and lies 0.3 Å off the site.", "The defect's own relaxation in HSE06 gained 0.00 eV at +1, 0.00 eV at 0 and 0.01 eV at −1. At a charge of 0 a carrier has a wide orbital, which in so small a cell gains up to 0.12 eV too much by exchange with itself, so it may be bound that much less."]}, "run_times": {"this_property": ["Our DFT code, r²SCAN single point (2 atoms, 6×6×6 k-mesh): 5 s on 4 vCPUs (Intel Xeon).", "Our DFT code, HSE06 single point with band energies (2 atoms, 6×6×6 k-mesh, bands at 2 k-points): 8 s on 16 vCPUs (AMD EPYC).", "Our DFT code, r²SCAN single point with band energies (2 atoms, 432 k-points, bands at 4 k-points): 2 s on 4 vCPUs (AMD EPYC 9R45).", "Our DFT code, r²SCAN DFPT Γ-point phonons, permittivity and Born charges with their ground state (2 atoms, 7×7×7 k-mesh, 12×12×12 k-mesh for the density and further k-points of its own for the field's response): 9 s on 4 vCPUs (Intel Xeon 6975P-C).", "pydefect, finite-size charge corrections, 14 runs: 2 to 3 s each on 4 vCPUs (AMD EPYC), summing to 31 s.", "Its runs, timed or not, include those on the perfect crystal, and the semilocal search for the defect's structures."]}}